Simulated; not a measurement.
{"film": "amorphous InGaZnO₄ (cooled at 270 K/ps)", "defect": "one or two trapped holes", "series": "Trapped holes in amorphous InGaZnO₄ (cooled at 270 K/ps), from site to site", "method": "Plane-wave PAW DFT in our DFT code, at the one k-point (¼, ¼, ¼) and at the film's own fixed lattice. r²SCAN found the structures, with the middle of a smooth cutoff at 330 eV in the searches and then at 540 eV. HSE06, DD-PBE0 and HISS are single points at those structures, at 510 eV. DD-PBE0 has 1/ε∞ = 0.279 of exact exchange, by the film's calculated ε∞, and HISS is a double range-separated hybrid. An even number of electrons was relaxed without spin, and then tested for a lower magnetic state in r²SCAN, but not in the hybrids. \"HSE06, relaxed\" is no single point, but has each structure converged again in HSE06. At each charge DFT relaxed starting structures about the site. Where a first round of those gave a form of the wanted sort, with an even number of electrons, a learned potential proposed more. The lowest form of that sort was taken, which needn't be the lowest in the cell. Where hops were searched, it then settled, step by step, into any lower minimum that it reaches with its charge kept, either over less than 0.2 eV or, if that minimum is no hop away, by a way no higher than its lowest hop. The film wasn't annealed about it. No atom comes or goes, and charge 0 is the perfect film. At +2 two O are bonded, as a peroxide. The first starts lay within about 3.5 Å of the chosen O, and were followed wherever they relaxed to. At +1 one hole is trapped, within 4.2 Å of the chosen O, and may lie on other atoms. A single hole counts as trapped if two atoms have at least 0.45 of its spin in r²SCAN, by Hirshfeld's moments. r²SCAN tends to spread a hole, and to distort the film too little about it. It may find none where a hybrid would, and the hybrids' single points may bind one too weakly. That, or a missed form, would make the correlation energy U too low. So a hole was also relaxed in HSE06 directly, with the metals pushed back from one O near the defect, and the spin set there. It began from r²SCAN's lowest minimum, or from the form with no hole, and r²SCAN's starts may include its result. In \"HSE06, relaxed\", levels and comparisons between sites take the lower of the two forms, unless that hole went over 4.2 Å away. Where it's over 0.1 eV the lower, those comparisons leave out the other methods' values that involve this charge, as a film's means always do. They leave out those values in every method where HSE06's hole didn't stay at the defect, and r²SCAN's lies over 0.2 eV above one that spread or went elsewhere. A formation energy has the Fermi level at the same method's conduction edge and has Kumagai and Oba's correction for a charge's images. A level (q/q′) is the Fermi level at which those charges' lowest forms tie. Unless they say otherwise, levels are counted from the same method's conduction edge in the perfect cell, with its atoms at rest, so a positive one is in the band. The valence edge is that cell's highest filled level, and a level under it means that the holes would rather be in the band. Two charges' forms may lie at different places, and what is calculated from both then includes the energy of that move. The edges are from a 2×2×2 mesh through Γ. Electrons that spread over more than a quarter of the atoms are the band's, and give no value. Atoms' charges and spins, lengths and harmonic wavenumbers are r²SCAN's, the last with all but the defect's own atoms held. A free energy adds the ideal gases, those atoms' modes and an O₂'s spin states, less the chosen O's three modes for each O of the film that those atoms include or replace, and no other change in the film's vibrations or edges. To see whether the glass itself had relaxed, each of r²SCAN's forms was undone and relaxed, which can miss a gain. A form one hop away wasn't, and may include one. It's the end of a hop that was recorded, and others may end lower. In, Ga and Zn count as bonded to O, F or N within 2.65, 2.35 and 2.5 Å, and to Cl within 0.35 more. Two anions are bonded within 2.1 Å, or 2.3 with Cl. A metal's count of O leaves out an added O₂. Its bond to O is broken or made if it passes that length by 0.15 Å on both sides. Coordinates are in Å from the middle of the defect's anions, or from the O that has most of a lone hole, as are a form's distances to the chosen site and to other forms. The film's change leaves out any atom that is added or taken out, with its bonds.", "film's_making": "The film is modelled by 8 cubic, periodic and stoichiometric cells of 168 atoms, with no surface and no hydrogen of their own. A learned potential cooled each from a melt, at 270 K/ps from 1,900 to 700 K, at no pressure. r²SCAN relaxed the cells to zero pressure, though a cube keeps a shear stress of about 1 GPa, and aged them: it put a vacancy (neutral, and +2) or a proton at each O, or a hydride beside each metal atom, relaxed, undid that and relaxed again, and kept any form that was over 0.04 eV lower with no O–O or metal–metal bond. A wider search can still find lower ones. A sputtered or ALD film isn't made so, and its structure may differ.", "known_errors": "At 30 sites of ten such defects in three compositions, r²SCAN's search was repeated with up to twice the starts and other random shakes. Of their 55 forms, 51 kept their energy within 0.05 eV. The other four differed by 0.3 to 0.5 eV (20 to 35% of r²SCAN's mean gap), two each way, so a search can miss a lower form. In cells four times as large, relaxed again in r²SCAN at the lower cutoff and with no new search, 55 formation energies moved by 0.13 eV, and 39 levels by 0.12 (root mean squares; both about 9% of that gap). Those of charged added O, of two holes and of two trapped electrons moved by up to 0.5. One lone hole spread further there. At the same structures, 16 r²SCAN levels differed in VASP by 0.04 eV, and 47 formation energies by 0.08 (root mean squares; 3 and 6% of that gap). From each method's conduction edge, 27 two-electron levels of added O, and of N, F or Cl in an O's place, lay on average 0.60 eV higher in r²SCAN than in the RPA with G₀W₀'s edge, and 0.42 higher in HSE06 (20 and 14% of G₀W₀'s gap). DD-PBE0's and HISS's differed from the RPA's by 2 and 4% of it (root mean squares).", "lab_check": "No energy or level of this defect in an amorphous film was compared with a measurement, so those and their trends with composition are unchecked. We found no sound measured energy of a peroxide of In, Ga or Zn. In crystals, the enthalpies of making Li₂O₂, SrO₂ and BaO₂ from their metals' oxides and O₂ were compared with measured ones, at 298 K and with r²SCAN's harmonic modes. HSE06's were too high by 0.29 eV for each added O (a root mean square; 49% of their size), which misses our bar of 0.2 eV, DD-PBE0's by 49%, HISS's by 41% and r²SCAN's by 27%. HSE06's changes between metals were off by 17% of the measured changes, within our bar of 50%. In crystalline β-Ga₂O₃ a spin resonance is put down to a hole that traps itself on one O, though that is disputed. r²SCAN's search found none there, which is a miss. HSE06's direct relaxation was added after that, and so doesn't count, but traps one, with its level 0.14 eV (3% of the gap) over the valence edge. HSE06's gap of amorphous InGaZnO₄ is 21% under measured ones, and DD-PBE0's and HISS's are 8 to 9% over.", "cell": {"atoms": "In24 Ga24 Zn24 O96", "side_Å": 13.06, "film's_density_g/cm³": 5.75}, "site": "cell 1, site 129, an O that was chosen for having the largest share of its cell's highest filled level in r²SCAN", "that_O_in_the_perfect_film": {"its_metals_(and_how_many_O_each_has)": "Ga at 1.86 Å (5 O), Zn at 1.93 Å (4 O), In at 2.09 Å (6 O)", "Bader_charge_e": -1.29, "electron's_potential_energy_over_the_mean_at_O_eV": 0.61, "atoms_within_3.5_Å_of_it_xyz": "O 0.00 0.00 0.00; Ga 1.81 -0.40 -0.21; Zn 0.01 1.93 -0.02; In -1.54 -1.32 -0.46; O 1.95 1.58 -0.62; O -1.14 -1.66 1.92; O 1.94 -2.04 0.76; O -1.19 -0.81 -2.57; O -1.80 2.12 -1.18; O 2.07 -0.88 -2.03; O 0.95 0.72 2.82; Zn 0.18 -2.91 1.27; Ga -0.60 -0.31 3.12; O -3.19 -0.02 0.18; O -0.66 -3.26 -0.55; Zn -1.29 1.29 -2.84"}, "cell's_gap_eV": {"r²SCAN": 1.52, "HSE06": 2.63, "DD-PBE0": 3.61, "HISS": 3.57, "HSE06, relaxed": 2.67}, "calculated_static_permittivity_in_the_correction": 12.3, "charges": [{"charge": "+2", "starting_structures": "48, of which 5 shared their charge with a band, or had no bond to hold it", "it_is": "a peroxide ion", "bonds": ["O–O at 1.515 Å"], "its_anions": [{"atom": "O", "its_metals_(and_how_many_O_each_has)": "Zn at 1.97 Å (4 O), Ga at 1.98 Å (5 O), In at 2.47 Å (6 O)", "Bader_charge_e": -0.73}, {"atom": "O", "its_metals_(and_how_many_O_each_has)": "Ga at 2.02 Å (5 O), In at 2.20 Å (6 O)", "Bader_charge_e": -0.67}], "from_the_chosen_site_Å": 1.36, "film's_change": {"furthest_move": "Zn by 1.36 Å", "move_over_0.5_Å": "2 Zn and 3 O", "bonds_broken": "1 Ga–O and 3 Zn–O", "bonds_made": "1 Ga–O and 2 Zn–O"}, "atoms_within_3.5_Å_xyz": "O -0.23 -0.46 0.56; O 0.23 0.46 -0.56; In -1.39 -0.59 -1.61; Zn 0.67 -2.15 0.11; Ga -0.39 0.38 2.35; Ga 2.18 0.42 -1.10; O 2.40 -1.25 -0.26; O 1.17 1.53 1.97; O -0.37 -2.46 -1.57; O -2.88 0.83 -0.86; O -1.99 1.26 2.22; Zn -3.15 0.41 1.01; O -1.23 -1.53 2.85", "its_own_atoms'_wavenumbers_cm⁻¹": [794, 547, 449, 318, 303, 242], "formation_energy_eV": {"r²SCAN": 3.17, "HSE06": 3.65, "DD-PBE0": 4.51, "HISS": 4.59, "HSE06, relaxed": 3.68}, "of_which_the_images'_correction_in_r²SCAN_eV": 0.42}, {"charge": "+1", "starting_structures": "11", "atoms_with_at_least_0.1_of_the_hole's_spin": [{"atom": "O", "its_metals_(and_how_many_O_each_has)": "Ga at 1.89 Å (4 O), Zn at 1.93 Å (4 O), Zn at 2.46 Å (4 O), In at 2.52 Å (6 O)", "Bader_charge_e": -1.06, "spin": 0.41}, {"atom": "O", "its_metals_(and_how_many_O_each_has)": "Ga at 1.94 Å (5 O), Zn at 2.00 Å (4 O), In at 2.15 Å (6 O)", "Bader_charge_e": -1.09, "spin": 0.35, "from_the_first_Å": 2.47}, {"atom": "O", "its_metals_(and_how_many_O_each_has)": "Ga at 1.86 Å (4 O), Zn at 1.95 Å (4 O), Ga at 2.13 Å (5 O)", "Bader_charge_e": -1.25, "spin": 0.1, "from_the_first_Å": 2.85}], "from_the_chosen_site_Å": 2.65, "film's_change": {"furthest_move": "O by 0.21 Å"}, "atoms_within_3.5_Å_xyz": "O 0.00 0.00 0.00; Ga 0.37 1.35 1.28; Zn 1.22 -1.35 -0.66; Zn -2.27 0.94 0.12; O 0.93 1.48 -1.74; In -0.65 0.20 -2.43; O -1.30 2.09 1.27; O -0.81 -0.90 2.58; O 0.30 -1.69 -2.44; O 1.93 2.33 0.94; O 2.95 -0.49 -1.14; O -2.22 1.56 -1.73; O 1.04 1.01 2.99", "formation_energy_eV": {"r²SCAN": 1.55, "HSE06": 2.09, "DD-PBE0": 2.57, "HISS": 2.73, "HSE06, relaxed": 2.07}, "of_which_the_images'_correction_in_r²SCAN_eV": 0.11, "the_hole_as_it_relaxed_in_HSE06_directly,_with_that_method's_lengths_and_spins": {"atoms_with_at_least_0.1_of_the_hole's_spin": [{"atom": "O", "its_metals_(and_how_many_O_each_has)": "Ga at 1.91 Å (4 O), Zn at 1.97 Å (4 O), In at 2.50 Å (6 O)", "spin": 0.49}, {"atom": "O", "its_metals_(and_how_many_O_each_has)": "Ga at 1.95 Å (5 O), Zn at 2.06 Å (4 O), In at 2.15 Å (6 O)", "spin": 0.43, "from_the_first_Å": 2.31}], "from_the_chosen_site_Å": 2.52, "from_the_other_charges'_forms_Å": {"+2": 1.2}, "film's_change": {"furthest_move": "O by 0.41 Å"}, "formation_energy_eV": {"HSE06, relaxed": 2.06}}}], "between_the_charges'_forms_in_r²SCAN_Å": {"+2 and +1": 1.3}, "levels_from_the_conduction_edge_eV": {"(+2/0)": {"r²SCAN": -1.58, "HSE06": -1.82, "DD-PBE0": -2.26, "HISS": -2.29, "HSE06, relaxed": -1.84}, "(+2/+1)": {"r²SCAN": -1.62, "HSE06": -1.56, "DD-PBE0": -1.95, "HISS": -1.86, "HSE06, relaxed": -1.63}, "(+1/0)": {"r²SCAN": -1.55, "HSE06": -2.09, "DD-PBE0": -2.57, "HISS": -2.73, "HSE06, relaxed": -2.06}}, "those_levels_over_the_valence_edge_eV": {"(+2/0)": {"r²SCAN": -0.07, "HSE06": 0.8, "DD-PBE0": 1.35, "HISS": 1.27, "HSE06, relaxed": 0.83}, "(+2/+1)": {"r²SCAN": -0.1, "HSE06": 1.07, "DD-PBE0": 1.66, "HISS": 1.71, "HSE06, relaxed": 1.05}, "(+1/0)": {"r²SCAN": -0.03, "HSE06": 0.53, "DD-PBE0": 1.04, "HISS": 0.84, "HSE06, relaxed": 0.62}}, "correlation_energy_U,_the_second_electron's_level_less_the_first's_eV": {"r²SCAN": 0.07, "HSE06": -0.54, "DD-PBE0": -0.62, "HISS": -0.87, "HSE06, relaxed": -0.43}, "notes": ["In r²SCAN the level (+2/0) is under the valence edge, so that charge's holes would rather be in the band.", "In r²SCAN the level (+2/+1) is under the valence edge, so that charge's holes would rather be in the band.", "In r²SCAN the level (+1/0) is under the valence edge, so that charge's holes would rather be in the band."], "note_on_the_runs": "A run of rough relaxations has up to four, with the time of all and the steps of the longest.", "run_times": ["rough r²SCAN relaxations of a search, in our DFT code, 32 runs (168 atoms): 116 to 3,153 s each on 4 vCPUs (AMD EPYC, Intel Xeon).", "relaxations with a learned potential, and not DFT (168 atoms): 8 s on one shared H100.", "r²SCAN relaxation and single point, in our DFT code, 3 runs (168 atoms): 349 to 584 s each on 8 vCPUs (AMD EPYC, Intel Xeon).", "single points in HSE06, DD-PBE0, HISS, with the search for lower states, in our DFT code, 2 runs (168 atoms): 45 to 124 s each on one H100.", "HSE06 relaxation and single point, in our DFT code, 3 runs (168 atoms): 28 to 56 s each on one H100.", "r²SCAN force constants by finite differences, in our DFT code, 2 runs (168 atoms): 246 to 619 s each on 8 vCPUs (AMD EPYC, Intel Xeon).", "r²SCAN relaxation and single point, in our DFT code (168 atoms): 14 s on one H100.", "rough r²SCAN relaxations of a search, in our DFT code (168 atoms): 43 s on 8 vCPUs (AMD EPYC).", "single points in HSE06, DD-PBE0, HISS, with the search for lower states, in our DFT code (168 atoms): 38 s on one H200.", "HSE06 relaxation and single point, in our DFT code (168 atoms): 26 s on one H200.", "single points in r²SCAN, HSE06, DD-PBE0, HISS, with the search for lower states, in our DFT code (168 atoms): 129 s on one H100.", "single points in HSE06, with the search for lower states, in our DFT code (168 atoms): 36 s on one H200."]}